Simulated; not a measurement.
{"film": "hydrogenated amorphous silicon carbonitride (SiCN:H) with 21% H", "guest": "Rh", "charge": "+1", "method": "Plane-wave PAW DFT in our DFT code, at Γ, in fixed periodic cells with one added atom of the guest. Many starts were proposed by a learned potential, and r²SCAN found every structure here, with a cutoff of 330 eV, coarse grids and a held total spin. Energies are single points at those structures, with a free spin and the program's search for lower electronic states, in r²SCAN, r²SCAN+rVV10 and PBEsol at 570 eV, and in HSE06 and DD-PBE0 at 510 eV. (The cutoffs are smooth, and the program's warnings quote their upper ends, 10% higher.) Another method may prefer another site, spin or path than r²SCAN's. DD-PBE0 is PBE0 with 1/ε∞ of exact exchange, here 0.23. A full shell with a wide gap was tested for a magnetic state only in r²SCAN. There is no spin–orbit coupling, and no thermal or zero-point term. A cell's highest filled and lowest empty Kohn–Sham levels are given where they lie at the guest, shifted for its images, which can put them outside the gap.", "cells": "The film is modelled by 5 periodic cells, with no surface, which were chosen from 12 for a low energy and a wide gap. Each was built from chosen groups, with no dangling bond, by Wooten, Winer and Weaire's bond switching on our own rough springs, at a chosen 2.35 g/cm³, so its chemistry is assumed, and a deposited film has more defects. The learned potential PET-MAD-S 1.6 then relaxed each, with or without a brief anneal, and kept whichever of 60 or more local disturbances lowered it, and r²SCAN+rVV10 relaxed it to zero stress. This record uses 2 of them. Once relaxed, the first has one twofold N.", "check_against_measurements": "This film and charge haven't been checked. In the method's main check, which it missed, singly charged ions' barriers in SiO₂ and As₂Se₃ were about a quarter too low. Six looser comparisons were from 56% too low to 31% too high, and four disputed or doubtful measurements were missed by factors of 2 to 9.", "known_errors": "Cells' barriers scatter by a median 21% of their mean. A missed chain leaves a barrier too high, and a missed site too low. Searched twice as hard from another seed, 11 barriers under 2.8 eV moved by a mean of 7% (37% at worst). Higher ones are usually too high: 11 moved by a mean of 12% (39% at worst), mostly downwards. The RPA, at r²SCAN's structures, differed from 113 full shells' barriers by a mean of 4%, and VASP's r²SCAN from 14 barriers by 1%. In cells four times as large, 9 barriers at charge +1 moved by a mean of 1.4%, and 3 other saddles weren't found again. Real films have rarer and deeper traps, and other defects, than a few small cells do.", "film_alone": {"atoms_in_a_cell": {"Si": 46, "N": 32, "C": 26, "H": 28}, "density_g_per_cm3": 2.51, "r²SCAN_permittivity_at_Γ_as_a_median_of_three_cells": {"static": 7.48, "optical": 4.29}, "gap_at_Γ_eV": {"r²SCAN": 3.16, "r²SCAN+rVV10": 3.14, "PBEsol": 2.68, "HSE06": 3.91, "DD-PBE0": 4.5}, "flaws_summed_over_these_cells": {"N with 2 bonds": 1, "C with 5 bonds": 1, "Si with 5 bonds": 1, "N with 4 bonds": 1}}, "definitions": "A cell's barrier is the highest top on the lowest chain of hops found that takes the guest from its lowest site to a site at least 10 Å away, and counts from the lowest site. The search, in r²SCAN, pulled the guest from the low sites in many directions, ran elastic bands between some of them, converged the saddles that mattered, and relaxed to both sides of each. The other methods were run only at the first site and r²SCAN's one or two highest tops, so they can miss their own highest. It's that atom's own barrier, with no field and no other defect. The charge is the whole cell's, and the barrier has no correction for its images. The film's strain energy is that of its atoms as they stand, with the guest taken away, over the untouched film. Its lasting change compares the last site with the first, each emptied and relaxed. Two of the film's atoms count as bonded up to 0.33 Å over their covalent radii's sum, unless both are Si, Ge, B or P and they share two or more N, O or C neighbours. A bond is listed as broken or made only if their distance also changes by over 0.5 Å, and a metal's contacts with metals, Si or Ge aren't listed.", "this_charge's_mean_energy_over_the_stablest_at_mid-gap_eV": {"r²SCAN": 1.35, "HSE06": 1.18}, "methods_spread_percent_of_r²SCAN's": 4, "methods_agree_on_the_cells'_order": true, "rates": {"about": "log₁₀ of the rate a second of such a move, from each method's mean barrier, with an assumed prefactor of 10¹³ a second, no field, and the film and the charge unchanged. An error of 0.2 eV is 1.5 powers of ten at 400 °C.", "100 °C": {"r²SCAN": -35.2, "r²SCAN+rVV10": -35.1, "PBEsol": -33.6, "HSE06": -33.1, "DD-PBE0": -33.1, "r²SCAN's_slowest_and_fastest_cells": [-41.6, -28.7]}, "400 °C": {"r²SCAN": -13.7, "r²SCAN+rVV10": -13.7, "PBEsol": -12.8, "HSE06": -12.5, "DD-PBE0": -12.5, "r²SCAN's_slowest_and_fastest_cells": [-17.3, -10.1]}}, "by_cell": {"cell 1": {"search": "8 paths that a learned potential proposed, 508 pulls (183 of them drawing together atoms of the film that had lost a bond) and 14 bands met 210 sites and 48 converged saddles, in 20,323 force calls, of which the last 7,845 gained little or nothing.", "r²SCAN": {"lowest_site": {"film's_bonds_changed": {"broken": {"Si–C": 3, "Si–N": 5}, "made": {"Si–N": 3, "Si–C": 2}}, "neighbours_Å": "N 1.81, N 1.94, Si 2.36, Si 2.37", "guest's_Bader_charge_e": -0.11, "cell's_moment_μB": 2.0, "guest's_Hirshfeld_moment_μB": 0.8, "highest_filled_level": {"over_the_film's_valence_edge_eV": 0.0, "share_on_the_guest": 0.33}, "lowest_empty_level": {"over_the_film's_valence_edge_eV": 1.15, "share_on_the_guest": 0.38}, "film's_strain_energy_eV": 3.71, "atoms_within_3.6_Å_of_the_guest_xyz": "N -0.10 0.63 -1.69; N 0.28 -0.69 1.79; Si 1.32 1.78 0.82; Si -2.07 1.12 0.22; H -0.99 -1.64 -2.48; Si -1.30 1.62 -2.39; Si 0.29 0.38 3.14; Si 0.11 -2.33 2.24; H 1.94 -1.62 -2.05; C -1.90 2.58 -0.92; C 0.51 2.14 2.52; N 2.98 1.26 0.95; H 1.34 -0.37 -3.10; H -0.03 -3.23 1.07; H -1.80 -2.85 0.48; H 3.32 0.86 0.08; C 1.30 3.28 -0.27"}, "highest_top": {"distance_from_the_lowest_site_Å": 4.5, "film's_bonds_changed_since_then": {"broken": {"Si–N": 2, "Si–C": 1}, "made": {"Si–C": 2, "Si–N": 4}}, "neighbours_Å": "H 1.62, H 2.12, N 2.25", "guest's_Bader_charge_e": 0.37, "cell's_moment_μB": 2.0, "guest's_Hirshfeld_moment_μB": 1.58, "lowest_empty_level": {"over_the_film's_valence_edge_eV": -0.17, "share_on_the_guest": 0.73}, "film's_strain_energy_eV": 0.18, "atoms_within_3.6_Å_of_the_guest_xyz": "H -1.41 0.37 0.72; H 0.12 -0.50 -2.05; N 2.05 0.55 0.76; H 2.05 -0.38 1.18; Si -0.75 -0.06 2.30; H -0.82 -2.62 -0.31; H -2.30 -1.66 -0.22; H -1.97 0.49 -2.00; H 1.45 0.55 -2.59; H -0.77 2.92 0.10; C 0.70 -0.16 -2.95; C -1.92 -2.66 -0.45; C 0.34 1.29 3.15; Si 1.98 1.69 2.22; H 1.75 -2.28 -1.97; C 0.16 -1.45 3.19"}, "hops": [{"top_eV": 1.97, "neighbours_at_the_top_Å": "N 1.96, N 2.11, Si 2.29", "next_site_eV": 2.01, "neighbours_there_Å": "N 1.96, N 2.26, Si 2.26, N 2.59", "guest_moves_Å": 1.2, "film's_largest_move_Å": 1.4, "lesser_sites_passed": 1}, {"top_eV": 2.86, "neighbours_at_the_top_Å": "H 1.68, N 2.27, N 2.61", "next_site_eV": 2.33, "neighbours_there_Å": "H 1.70, N 2.17, C 2.46", "guest_moves_Å": 2.5, "film's_largest_move_Å": 1.0, "lesser_sites_passed": 2}, {"top_eV": 3.09, "top_is": "a site with next to no barrier beside it", "neighbours_at_the_top_Å": "H 1.62, H 2.12, N 2.25", "next_site_eV": 2.08, "neighbours_there_Å": "H 1.85, N 2.33, C 2.34, N 2.42, Si 2.69", "guest_moves_Å": 2.9, "film's_largest_move_Å": 1.5, "lesser_sites_passed": 2}, {"top_eV": 2.59, "neighbours_at_the_top_Å": "N 2.17, N 2.26, H 2.28, H 2.29, Si 2.43, N 2.51", "next_site_eV": 1.66, "neighbours_there_Å": "H 1.62, N 2.14, N 2.27, Si 2.34, N 2.36", "guest_moves_Å": 1.6, "film's_largest_move_Å": 1.6, "lesser_sites_passed": 1}, {"top_eV": 2.66, "top_is": "the highest point of a pull or a band, as no saddle converged", "neighbours_at_the_top_Å": "H 1.61, H 2.05, N 2.31, Si 2.69", "next_site_eV": 2.34, "neighbours_there_Å": "H 1.57, H 2.02, N 2.20, H 2.31, N 2.43, Si 2.65", "guest_moves_Å": 1.0, "film's_largest_move_Å": 0.9, "lesser_sites_passed": 2}, {"top_eV": 2.67, "neighbours_at_the_top_Å": "H 1.61, H 1.99, N 2.29", "next_site_eV": 2.35, "neighbours_there_Å": "H 1.62, H 2.01, H 2.21, N 2.50", "guest_moves_Å": 2.2, "film's_largest_move_Å": 2.2}], "film's_bonds_changed_at_the_end": {"broken": {"Si–N": 2, "Si–C": 1, "Si–H": 1}, "made": {"Si–C": 1, "Si–N": 5}}, "lasting_change_in_the_film_eV": -0.5}}, "cell 2": {"search": "6 paths that a learned potential proposed, 236 pulls (87 of them drawing together atoms of the film that had lost a bond) and 15 bands met 142 sites and 26 converged saddles, in 11,462 force calls, of which the last 7,701 gained little or nothing.", "r²SCAN": {"lowest_site": {"film's_bonds_changed": {"broken": {"Si–N": 2, "Si–C": 1}}, "neighbours_Å": "H 1.76, N 2.09, N 2.12, Si 2.31, C 2.36, Si 2.43", "guest's_Bader_charge_e": -0.08, "cell's_moment_μB": 0, "lowest_empty_level": {"over_the_film's_valence_edge_eV": 1.63, "share_on_the_guest": 0.38}, "film's_strain_energy_eV": 2.29, "atoms_within_3.6_Å_of_the_guest_xyz": "H -0.44 1.67 -0.36; N 0.28 -2.07 0.08; N -1.15 -0.36 -1.75; Si -0.99 -0.50 2.03; C 1.80 -0.26 1.50; Si 2.41 0.30 -0.09; Si -0.76 1.27 -1.97; Si 1.15 -2.00 1.66; N 2.45 -0.98 -1.24; N 0.95 1.22 -2.52; N -2.30 -1.50 1.26; Si -1.47 -2.69 0.25; Si 1.50 -2.47 -1.16; Si 1.64 -0.45 -2.71; H -1.81 2.25 1.41; H -2.88 1.63 0.15; Si -1.10 -1.93 -2.52; H 0.45 1.41 3.07; C -0.09 -1.87 2.92"}, "highest_top": {"distance_from_the_lowest_site_Å": 4.7, "film's_bonds_changed_since_then": {"broken": {"Si–C": 2, "Si–N": 1}, "made": {"Si–N": 2, "Si–C": 2}}, "neighbours_Å": "C 2.08, Si 2.14, N 2.23, H 2.31, Si 2.48", "guest's_Bader_charge_e": -0.04, "cell's_moment_μB": 0.0, "guest's_Hirshfeld_moment_μB": 0.1, "lowest_empty_level": {"over_the_film's_valence_edge_eV": 0.09, "share_on_the_guest": 0.43}, "film's_strain_energy_eV": 1.94, "atoms_within_3.6_Å_of_the_guest_xyz": "C -0.78 1.89 0.37; Si -1.03 -1.88 -0.01; N 0.43 -1.92 -1.04; H 0.60 -1.09 1.94; H 2.16 0.86 0.21; C -0.39 -1.57 1.82; Si -0.45 1.34 2.04; H -1.27 0.03 -2.46; Si 0.72 2.69 -0.50; N -2.45 0.29 -1.44; Si -2.57 1.46 -0.25; C 2.29 1.97 0.34; H 1.77 1.36 -2.24; N 1.03 1.04 2.90; H -0.13 -2.65 1.91; Si 1.96 -2.65 -0.44; Si 0.18 -1.74 -2.86; H 1.76 -2.67 1.02; C 1.04 2.16 -2.37; C -0.62 -0.17 -3.37"}, "hops": [{"top_eV": 2.11, "neighbours_at_the_top_Å": "H 1.83, C 2.17, Si 2.30, Si 2.37", "next_site_eV": 1.21, "neighbours_there_Å": "H 1.59, C 2.12, H 2.22, Si 2.28, N 2.29", "guest_moves_Å": 2.1, "film's_largest_move_Å": 1.5, "lesser_sites_passed": 1}, {"top_eV": 3.34, "neighbours_at_the_top_Å": "H 1.78, C 1.99, N 2.19, H 2.26, Si 2.36, Si 2.69", "next_site_eV": 1.57, "neighbours_there_Å": "H 1.87, C 2.07, N 2.22, Si 2.23, C 2.25, Si 2.31", "guest_moves_Å": 4.1, "film's_largest_move_Å": 1.7, "lesser_sites_passed": 1}, {"top_eV": 4.05, "neighbours_at_the_top_Å": "C 2.08, Si 2.14, N 2.23, H 2.31, Si 2.48", "next_site_eV": 2.25, "neighbours_there_Å": "H 1.77, N 2.01, C 2.13, Si 2.21, N 2.42", "guest_moves_Å": 2.2, "film's_largest_move_Å": 1.1}, {"top_eV": 3.4, "neighbours_at_the_top_Å": "C 2.13, C 2.15, Si 2.17, H 2.17, N 2.22, N 2.28, Si 2.46", "next_site_eV": 2.7, "neighbours_there_Å": "H 1.80, Si 2.15, C 2.18, N 2.24, C 2.24", "guest_moves_Å": 2.0, "film's_largest_move_Å": 1.1, "lesser_sites_passed": 3}, {"top_eV": 3.6, "top_is": "the highest point of a pull or a band, as no saddle converged", "neighbours_at_the_top_Å": "H 2.05, N 2.06, C 2.17, Si 2.23, H 2.28", "next_site_eV": 1.68, "neighbours_there_Å": "H 1.51, C 2.09, Si 2.22, N 2.39", "guest_moves_Å": 2.8, "film's_largest_move_Å": 2.0, "lesser_sites_passed": 2}, {"top_eV": 3.44, "neighbours_at_the_top_Å": "H 1.49, Si 2.20, N 2.37, C 2.60, Si 2.96", "next_site_eV": 2.08, "neighbours_there_Å": "H 1.56, H 1.91, N 2.15, N 2.26, Si 2.29, Si 2.38, C 2.39", "guest_moves_Å": 1.8, "film's_largest_move_Å": 2.8, "lesser_sites_passed": 1}], "film's_bonds_changed_at_the_end": {"broken": {"Si–H": 1}, "made": {"Si–N": 2, "Si–C": 1}}, "lasting_change_in_the_film_eV": -0.54}}}, "doubts": ["Some of these results are doubtful; see the notes after them."], "notes_on_the_results": {"doubts": ["At the lowest site in cell 1, the guest binds to or undoes a flaw of the cell's own (C with 5 bonds), which may hold some of the charge, and may be rarer in a real film.", "At the lowest site in cell 2, the guest binds to or undoes a flaw of the cell's own (N with 4 bonds, Si with 5 bonds), which may hold some of the charge, and may be rarer in a real film."]}, "run_times": ["further relaxations at one charge, in r²SCAN at the searches' cutoff, in our DFT code, 2 runs (133 atoms): 81 to 101 s each on one H100.", "a stretch of the search for hops, in r²SCAN at the searches' cutoff, in our DFT code, 4 runs (133 atoms): 472 to 3,398 s each on one H100.", "searches for saddles and their ends with a learned potential, and not DFT, 4 runs (133 atoms): 621 to 858 s each on one shared H100.", "saddles from proposed paths, in r²SCAN at the searches' cutoff, in our DFT code, 2 runs (133 atoms): 104 to 399 s each on one H100.", "bands that could complete a lower chain, in r²SCAN at the searches' cutoff, in our DFT code, 2 runs (133 atoms): 89 to 115 s each on one H100.", "single points in r²SCAN, with the search for lower states, in our DFT code, 8 runs (132 to 133 atoms): 41 to 776 s each on 8 vCPUs (AMD EPYC 9755, Intel Xeon).", "single points in r²SCAN, then r²SCAN+rVV10, then PBEsol, with the search for lower states, in our DFT code, 4 runs (133 atoms): 158 to 475 s each on 8 vCPUs (AMD EPYC 9755).", "single points in HSE06, then DD-PBE0, with the search for lower states, in our DFT code, 4 runs (133 atoms): 28 to 40 s each on one H100.", "relaxations of the film with the guest taken out, in r²SCAN at the searches' cutoff, in our DFT code, 2 runs (132 atoms): 254 to 1,079 s each on 4 vCPUs (AMD EPYC 9755, Intel Xeon)."]}